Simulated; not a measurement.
{"formula": "Mn", "space_group": "Im-3m", "property": "orbital make-up of the electronic states", "method": {"name": "r²SCAN, with Löwdin's projections of the states", "program": "our DFT code", "known_error": "In our tests on 61 crystals, our DFT code and VASP agreed within 0.05 eV on a centre and 1 point on a share nine times in ten, but another choice of orbitals often changes a share by 10 to 60% of itself, and typically moves a centre by 0.1 eV, or by 0.3 for an early metal's d and 0.7 for a metal's p."}, "notes": ["Our DFT code projects the states on free atoms' orbitals, made orthogonal by Löwdin's method, and our own script averages over energy, so counts and shares are approximate.", "A shell's centre is the mean energy of the middle 80% of its filled states, over all its element's atoms, and its marks are the means around their 10% and 90% points. Its count includes its share of the bonds, so a formally empty shell has one too.", "Energies are from the Fermi level, and states are counted down to −12 eV. A shell may have gaps between its marks, so its centre is a mean and needn't be a level. Weight in a distant band can pull a mark far out, and the centre too.", "Densities of states are of both spins, and are converged to about 5%, except beside narrow peaks and in dips. Those at the Fermi level are averaged over about 0.1 eV, so beside a steep edge they take in its tail.", "The rest of the states lies in shells that aren't named, such as most elements' outer s, or in no orbital, as between the atoms. Most metals' empty p shells aren't projected on, so their neighbours' counts and shares take in part of that weight.", "The remaining notes are on the crystal's structure and ground state.", "r²SCAN can give a metal moments that are too large, or that the real one lacks, and can choose the wrong order.", "r²SCAN's large moments on Mn made several metals' volumes over 5% too large in our tests."], "structure": {"cell": {"a": 3.102}, "sites": [["Mn", "2a", 0, 0, 0]], "relaxed_in": "r²SCAN", "starting_structure": "a calculated one from the Alexandria database"}, "values": {"filled_shells": {"Mn 3d": {"electrons_per_atom": 5.6, "centre_eV": -3.58, "lower_mark_eV": -4.7, "upper_mark_eV": -1.5}}, "states_at_the_fermi_level_per_eV_per_atom": 0.71, "mean_states_per_eV_per_atom_in_ranges_from_the_fermi_level": {"−1.5 to 0 eV": 0.63, "−0.3 to 0 eV": 0.68, "0 to 0.3 eV": 0.74, "0 to 1.5 eV": 1.43}, "shares_at_the_fermi_level_percent": {"Mn 3d": 73, "the rest": 27}, "states_at_the_fermi_level_per_eV_per_atom_of_its_element": {"Mn 3d": 0.51}}, "ground_state": {"method": "r²SCAN", "program": "our DFT code", "energy_above_hull_meV_per_atom": 0, "magnetic_order": "antiferromagnetic"}, "notes_on_the_results": {"notes": ["Within 1.5 eV of the Fermi level the density of states, per eV and atom and averaged over about 0.1 eV, is highest (2.29) at +1.30 eV. Within 1.5 eV of the Fermi level it is lowest (0.56) at the lower end of that range.", "The remaining notes are on the crystal's structure and ground state.", "The crystal's relaxation began in space group Fm-3m with 1 atom in the primitive cell, and didn't keep that symmetry."]}, "run_times": {"this_property": ["Our DFT code, r²SCAN single point with density of states (2 atoms, 11×11×11 k-mesh, 21×21×21 k-mesh for the density of states, spin-polarised): 6 s on 4 vCPUs (Intel Xeon)."]}}